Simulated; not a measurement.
{"formula": "Ca2Zr7O16", "space_group": "R-3", "property": "electronic permittivity and Born charges", "method": {"name": "HSE06 perturbation theory, with the ions held, on the structure from r²SCAN", "program": "dft", "known_error": "In our tests of HSE06 on 19 crystals without moments, the electronic permittivity was typically 2% from the measured one, and at worst 35% too low."}, "notes": ["The indices and the reflectance, at normal incidence, hold well below the gap and above the vibrations, and the polarisability is by Clausius and Mossotti's relation. A single permittivity is a mean over directions, and the single index and the reflectance follow from the mean electronic permittivity. The principal indices are listed lowest first, and the birefringence is their spread.", "Tensors have x along a and y in the plane of a and b, and a Born tensor is that of the atom at its site's listed position, with a row for each direction of the field. An element's sites are numbered in the structure's order.", "The structure's stability wasn't tested in HSE06.", "The remaining notes are on the crystal's structure and ground state.", "The gap in r²SCAN is typically 20 to 30% too narrow, by our tests."], "structure": {"cell": {"a": 6.368, "c": 26.512}, "sites": [["Ca", "6c", 0, 0, 0.3332], ["Zr", "3a", 0, 0, 0], ["Zr", "18f", 0.001, 0.3734, 0.8862], ["O", "6c", 0, 0, 0.2387], ["O", "6c", 0, 0, 0.425], ["O", "18f", 0.0084, 0.2901, 0.9599], ["O", "18f", 0.0141, 0.2906, 0.1361]], "relaxed_in": "r²SCAN", "starting_structure": "a guess, made by putting other elements into another crystal's structure, and relaxing or resizing it with learned potentials"}, "values": {"electronic_permittivity": 4.18, "refractive_index": 2.05, "principal_refractive_indices": [2.036, 2.036, 2.064], "birefringence": 0.028, "reflectance_below_the_gap": 0.118, "electronic_polarisability_Å3_per_formula_unit": 38.1, "electronic_permittivity_tensor": [[4.15, 0, 0], [0, 4.15, 0], [0, 0, 4.26]], "born_charges_e": [{"site": "Ca", "mean": 2.47, "tensor": [[2.3, 0, 0], [0, 2.3, 0], [0, 0, 2.82]]}, {"site": "Zr1", "mean": 5.81, "tensor": [[5.79, -0.06, 0], [0.06, 5.79, 0], [0, 0, 5.86]]}, {"site": "Zr2", "mean": 5.1, "tensor": [[5.34, 0.69, 0.27], [0.68, 4.82, -0.26], [0.15, -0.24, 5.15]]}, {"site": "O1", "mean": -2.69, "tensor": [[-3.23, 0.15, 0], [-0.15, -3.23, 0], [0, 0, -1.61]]}, {"site": "O2", "mean": -2.51, "tensor": [[-2.93, -0.17, 0], [0.17, -2.93, 0], [0, 0, -1.68]]}, {"site": "O3", "mean": -2.65, "tensor": [[-1.88, 0.42, -0.59], [0.4, -2.43, 0.93], [-0.62, 1.01, -3.65]]}, {"site": "O4", "mean": -2.5, "tensor": [[-2.88, -0.28, 0.09], [-0.28, -2.32, 0.03], [-0.03, 0.06, -2.31]]}]}, "ground_state": {"method": "r²SCAN", "program": "dft", "energy_above_hull_meV_per_atom": 0, "magnetic_order": "none"}, "run_times": {"this_property": ["HSE06 single point (25 atoms, 16 k-points): 26 s on 16 vCPUs (AMD EPYC).", "HSE06 DFPT permittivity and Born charges with their ground state (25 atoms, 16 k-points): 4.7 min on 16 vCPUs (AMD EPYC).", "Together these used 82 vCPU-minutes."]}}